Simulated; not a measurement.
{"formula": "C12H10O4S2", "space_group": "P-1", "property": "orbital make-up of the electronic states", "method": {"name": "r²SCAN+rVV10, with Löwdin's projections of the states", "program": "our DFT code", "known_error": "In our tests on 61 crystals, our DFT code and VASP agreed within 0.05 eV on a centre and 1 point on a share nine times in ten, but another choice of orbitals often changes a share by 10 to 60% of itself, and typically moves a centre by 0.1 eV, or by 0.3 for an early metal's d and 0.7 for a metal's p."}, "notes": ["Our DFT code projects the states on free atoms' orbitals, made orthogonal by Löwdin's method, and our own script averages over energy, so counts and shares are approximate.", "A shell's centre is the mean energy of the middle 80% of its filled states, over all its element's atoms, and its marks are the means around their 10% and 90% points. Its count includes its share of the bonds, so a formally empty shell has one too.", "What a shell has below the lowest energy that is counted, as in the 2s bands of N, O and F, is left out, so its count can be short.", "Energies are from the valence-band top, and states are counted down to −12 eV. A shell may have gaps between its marks, so its centre is a mean and needn't be a level. Weight in a distant band can pull a mark far out, and the centre too.", "The shares of the highest filled and the lowest empty state are means over any states that are degenerate with them. Those within 0.3 eV can differ, since a flatter band nearby can outweigh that state.", "The rest of the states lies in shells that aren't named, such as most elements' outer s, or in no orbital, as between the atoms.", "The remaining notes are on the crystal's structure and ground state.", "In a crystal of molecules, the gap in r²SCAN+rVV10 was typically 35 to 45% narrower than by G₀W₀ in our tests."], "values": {"filled_shells": {"C 2p": {"electrons_per_atom": 2.6, "centre_eV": -5.29, "lower_mark_eV": -9.3, "upper_mark_eV": -1.4}, "H 1s": {"electrons_per_atom": 0.7, "centre_eV": -5.81, "lower_mark_eV": -9.6, "upper_mark_eV": -3.0}, "O 2p": {"electrons_per_atom": 4.4, "centre_eV": -4.08, "lower_mark_eV": -7.7, "upper_mark_eV": -1.4}, "S 3p": {"electrons_per_atom": 3.7, "centre_eV": -3.76, "lower_mark_eV": -7.7, "upper_mark_eV": -1.2}}, "shares_within_0.3_eV_of_the_valence_band_top_percent": {"C 2p": 83, "O 2p": 10, "S 3p": 5, "the rest": 1}, "shares_within_0.3_eV_of_the_conduction_band_bottom_percent": {"C 2p": 64, "S 3p": 19, "O 2p": 13, "H 1s": 1, "the rest": 4}, "shares_of_the_highest_filled_state_percent": {"C 2p": 79, "O 2p": 11, "S 3p": 8, "the rest": 2}, "shares_of_the_lowest_empty_state_percent": {"C 2p": 64, "S 3p": 19, "O 2p": 11, "H 1s": 1, "the rest": 5}}, "structure": {"cell": {"a": 3.777, "b": 5.884, "c": 13.473, "alpha": 79.19, "beta": 90.42, "gamma": 73.99}, "sites": [["C", "2i", 0.0664, 0.0171, 0.4502], ["C", "2i", 0.1062, 0.7432, 0.0906], ["C", "2i", 0.2167, 0.1887, 0.2784], ["C", "2i", 0.2598, 0.3441, 0.1841], ["C", "2i", 0.2694, 0.8447, 0.3998], ["C", "2i", 0.3558, 0.9416, 0.303], ["H", "2i", -0.0071, 0.6972, 0.025], ["H", "2i", 0.0531, 0.0806, 0.8975], ["H", "2i", 0.3496, 0.6539, 0.4324], ["H", "2i", 0.3942, 0.7358, 0.0805], ["H", "2i", 0.5162, 0.8373, 0.2522], ["O", "2i", 0.0753, 0.5758, 0.1814], ["O", "2i", 0.4424, 0.2728, 0.1164], ["S", "2i", 0.0178, 0.6985, 0.6241]], "relaxed_in": "r²SCAN+rVV10", "starting_structure": "a measured one from the Crystallography Open Database"}, "ground_state": {"method": "r²SCAN+rVV10", "program": "our DFT code", "energy_above_hull_meV_per_atom": 221, "magnetic_order": "none"}, "notes_on_the_results": {"notes": ["The remaining notes are on the crystal's structure and ground state.", "Its volume ends 7% smaller than in the measured structure from which it began. The calculation leaves out thermal and zero-point expansion."]}, "run_times": {"this_property": ["Our DFT code, r²SCAN+rVV10 single point with density of states (28 atoms, 105 k-points, 750-point k-mesh for the density of states): 50 s on 16 vCPUs (AMD EPYC)."]}}